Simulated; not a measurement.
{"formula": "YbNi3", "space_group": "R-3m", "property": "surface energy and work function", "of": {"face": "(1 0 -1 1)", "terminations": ["Yb, with Ni at 0.34 Å beneath it as cut", "Ni, with Yb at 0.25 Å beneath it as cut"]}, "method": {"name": "r²SCAN on a slab", "program": "dft", "known_error": "In our r²SCAN tests on four faces of Fe and Ni, work functions were 0.25 to 1.0 eV too low, and Fe's mean surface energy matched measurement; other magnets' are untested."}, "notes": ["The slab was started in the crystal's magnetic order, and no other was tried at the face.", "Its f electrons can settle in other orbitals than the crystal's, which isn't checked directly. In our tests that moved a metal's surface energy by about 0.1 J/m², and made an oxide's far too high.", "The surface stress is rough: in our test on one face of a metal, it went from 0.8 to 1.9 N/m with the mesh and the thickness.", "The moments are sizes, for each element's outermost atoms, however deep those lie. Each is within a sphere whose radius is about 0.4 of its atom's shortest bond, so a change in that bond at the face changes the value by that alone.", "The slab's two sides differ, so its energy and stress are their means, and any pair of numbers is in the order of the terminations.", "The slab is bare and stoichiometric. A learned potential (PET-OMat) chose its cut and starting positions, from which r²SCAN relaxed it, with its middle held. A reconstruction may have been missed, and no other thickness was tried.", "The values leave out spin–orbit coupling.", "The remaining notes are on the crystal's structure and ground state.", "r²SCAN binds trivalent Yb too weakly, by about 0.6 eV for each Yb atom beyond its usual error, and divalent YbCl₂ by 0.4, in our tests against measurement. It also puts Yb's filled 4f levels too high, which narrows the gap of a compound of divalent Yb or closes it.", "r²SCAN can give a metal moments that are too large, or that the real one lacks, and can choose the wrong order."], "caution": "Some of these results are doubtful; see the notes after them.", "values": {"mean_surface_energy_J_per_m2": 1.77, "work_function_eV": [2.92, 3.32], "mean_tensile_surface_stress_averaged_over_directions_N_per_m": 2.2, "outer_atoms_move_out_from_slab_middle_A": [{"Yb": -0.16}, {"Ni": -0.18}], "moment_within_spheres_of_topmost_atoms_μB": [{"Yb": 0.26, "Ni": 0.36}, {"Yb": 0.21, "Ni": 0.62}], "their_moment_within_spheres_in_the_crystal_μB": [{"Yb": 0.4, "Ni": 0.4}, {"Yb": 0.35, "Ni": 0.4}]}, "structure": {"cell": {"a": 4.902, "c": 23.964}, "sites": [["Yb", "3a", 0, 0, 0], ["Yb", "6c", 0, 0, 0.1402], ["Ni", "3b", 0, 0, 0.5], ["Ni", "6c", 0, 0, 0.3329], ["Ni", "18h", 0.1667, 0.8333, 0.4145]], "relaxed_in": "r²SCAN", "starting_structure": "a calculated one from the Materials Project", "slab": {"atoms": 36, "thickness_A": 12.5, "surface_cell": {"a": 4.9, "b": 8.47, "gamma": 106.8}}}, "ground_state": {"method": "r²SCAN", "program": "dft", "energy_above_hull_meV_per_atom": 0, "magnetic_order": "ferromagnetic", "kind_of_order_is_decided_in_this_method": false}, "notes_on_the_results": {"notes": ["Those differ slightly, which adds to the error of any difference between the runs, and can by itself fail a check.", "The cut breaks 42.8 Yb–Ni (2.83 to 3.13 Å), 17.6 Ni–Ni (2.40 to 2.83 Å) and 7.5 Yb–Yb (3.10 to 3.36 Å) bonds per nm², for the two new faces together.", "Another cut of this face gives 1.76 J/m².", "The remaining notes are on the crystal's structure and ground state.", "The magnetic order is undecided, since the lowest states are too close to rank with confidence.", "Spin–orbit coupling takes the ground state's density of states at the Fermi level from 1.64 to 2.25 per eV per atom. So large a change may come from a sharp peak, and is then unreliable."]}, "run_times": {"this_property": ["The learned potential PET-OMat, first guess at the structure, which DFT may not use (12 atoms): 7 s on 4 vCPUs (Intel Xeon).", "The learned potential PET-OMat, screening and relaxations of candidate slabs, 3 runs (at most 96 atoms): from 54 s (1 face) to 3.2 min (13 faces) on 16 vCPUs, summing to 5.2 min.", "r²SCAN relaxation in a fixed cell, with its SCF unconverged (36 atoms, 40 k-points, spin-polarised, cell with vacuum): 23 min on 16 vCPUs (AMD EPYC).", "r²SCAN relaxation in a fixed cell (36 atoms, 40 k-points, spin-polarised, cell with vacuum, 6 steps): 3.2 h on 32 vCPUs (Intel Xeon).", "r²SCAN relaxation in a fixed cell (24 atoms, 64 k-points, spin-polarised, cell with vacuum, 5 steps): 34 min on 16 vCPUs (AMD EPYC).", "r²SCAN single point, with its SCF unconverged, 2 runs (spin-polarised, cell with vacuum): 25 min (24 atoms, 144 k-points) and 47 min (36 atoms, 84 k-points) on 16 vCPUs (Intel Xeon).", "r²SCAN single point, with its SCF unconverged, 2 runs (48 atoms, 84 k-points, spin-polarised, cell with vacuum): 59 min to 2.3 h each on 32 vCPUs (Intel Xeon).", "r²SCAN single point, 2 runs (spin-polarised, cell with vacuum): 42 min (24 atoms, 144 k-points) and 3.4 h (36 atoms, 84 k-points) on 32 vCPUs (Intel Xeon).", "r²SCAN single point, 6 runs (spin-polarised): from 99 s (12 atoms, 1,296 k-points) to 23 min (36 atoms, 84 k-points, cell with vacuum) on 16 vCPUs, summing to 65 min.", "r²SCAN relaxation in a fixed cell, 3 runs (spin-polarised, cell with vacuum): from 6.0 min (48 atoms, 40 k-points, 5 steps) to 26 min (72 atoms, 20 k-points, 4 steps) on 16 vCPUs, summing to 41 min.", "r²SCAN single point, out of memory (48 atoms, 84 k-points, spin-polarised, cell with vacuum): 5 s on 32 vCPUs (Intel Xeon).", "Together these used 406 vCPU-hours.", "These runs were for 5 cuts of its faces together."]}}